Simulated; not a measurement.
{"formula": "Rb2KCrF6", "space_group": "I4/m", "property": "band gap", "method": {"name": "HSE06, without phonons or spin–orbit coupling", "program": "dft", "known_error": "In our tests on 44 magnetic insulators of 3d metals, HSE06 missed the measured gap, mostly an edge of absorption, by 0.7 eV on average, and was usually too wide."}, "notes": ["Excitations within a partly filled d shell can absorb light far below this gap.", "Coordinates of k are in the reciprocal axes of the conventional cell.", "The remaining notes are on the crystal's structure and ground state.", "r²SCAN+U can choose the wrong magnetic order, or give one to a crystal that really has none."], "caution": "The crystal's structure or ground state is in some doubt; see the notes after the results.", "structure": {"cell": {"a": 13.723, "c": 8.883}, "sites": [["Rb", "4d", 0, 0.5, 0.25], ["Rb", "16i", 0.1062, 0.2124, 0.2255], ["K", "2a", 0, 0, 0], ["K", "8h", 0.237, 0.4129, 0], ["Cr", "2b", 0, 0, 0.5], ["Cr", "8h", 0.0951, 0.6962, 0], ["F", "4e", 0, 0, 0.2846], ["F", "8h", 0.0386, 0.3463, 0], ["F", "8h", 0.0522, 0.8284, 0], ["F", "8h", 0.1375, 0.5648, 0], ["F", "8h", 0.228, 0.7413, 0], ["F", "8h", 0.3743, 0.5624, 0], ["F", "16i", 0.0958, 0.6991, 0.2169]], "relaxed_in": "r²SCAN+U (U = 1 eV on Cr)", "starting_structure": "a calculated one from the Materials Project"}, "values": {"band_gap_eV": 5.84, "gap_type": "direct", "valence_top_at": "zone-boundary point k = (1, 0, 0)", "conduction_bottom_at": "zone-boundary point k = (1, 0, 0)", "least_direct_gap_eV": 5.84, "sizes_of_the_largest_moments_within_atomic_spheres_μB": {"Cr": 2.43}}, "ground_state": {"method": "r²SCAN+U", "program": "dft", "energy_above_hull_meV_per_atom": 0, "band_gap_eV": 4.07, "magnetic_order": "ferromagnetic", "kind_of_order_is_decided_in_this_method": false}, "notes_on_the_results": {"notes": ["Both edges belong to the majority spin.", "The valence bands are as high at the zone-boundary point k = (0.5, 0.5, 0), to within 0.01 eV.", "The remaining notes are on the crystal's structure and ground state.", "The magnetic order is undecided, since the lowest states are too close to rank with confidence.", "The gap depends on the order: in r²SCAN+U and on the same k-points, another state, with opposed spins and no net moment, has a gap that is 0.07 eV wider."]}, "run_times": {"this_property": ["HSE06 single point with band energies (50 atoms, 2×2×2 k-mesh, bands at 1 k-point, spin-polarised): 66 s on 32 vCPUs (Intel Xeon)."]}}